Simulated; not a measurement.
{"formula": "Li4NiMn3(PO4)4", "space_group": "Pm", "property": "refractive index and optical absorption", "method": {"name": "r²SCAN+U by independent particles, moved to HSE06's gap, without excitons, local fields, phonons or spin–orbit coupling", "program": "dft", "known_error": "We have no test on magnets, and in our tests on 54 other crystals with direct gaps over 1.2 eV, it missed the refractive index measured below the gap by 3% on average."}, "notes": ["In a magnet one shift for all transitions is crude, and those within an ion's own shell, which colour many such crystals, are missing.", "The onsets share the error of HSE06's gap. In our tests on 44 magnetic insulators of 3d metals, HSE06 missed the measured gap, mostly an edge of absorption, by 0.7 eV on average, and was usually too wide.", "Coordinates of k are in the reciprocal axes of the conventional cell.", "The remaining notes are on the crystal's structure and ground state.", "In our tests on oxides, the gap in r²SCAN with a U missed measured ones by 0.5 eV on average, and was about as often too wide as too narrow.", "r²SCAN+U can choose the wrong magnetic order, or give one to a crystal that really has none."], "values": {"refractive_index_at_long_wavelengths": 1.68, "electronic_permittivity": 2.81, "refractive_index_at_589_nm": 1.69, "birefringence_at_long_wavelengths": 0.01, "birefringence_at_589_nm": 0.01, "abbe_number": 61, "onset_of_direct_absorption_at_1_per_μm_eV": 4.35, "onset_above_band_gap_eV": 0.17, "onset_of_direct_absorption_at_10_per_μm_eV": 7.62, "direct_absorption_at_589_nm_per_μm": 0, "efficiency_of_an_ideal_solar_cell_0.5_μm_thick_by_direct_absorption_percent": 0.0}, "structure": {"cell": {"a": 4.717, "b": 6.044, "c": 10.341, "beta": 90.01}, "sites": [["Li", "2c", 0, 0.2511, 0], ["Li", "2c", 0.4984, 0.2489, 0.5083], ["Ni", "1a", 0.0226, 0, 0.7258], ["Mn", "1a", 0.4758, 0, 0.2251], ["Mn", "1b", 0.5281, 0.5, 0.7818], ["Mn", "1b", 0.9708, 0.5, 0.2863], ["P", "1a", 0.5926, 0, 0.9055], ["P", "1a", 0.9127, 0, 0.419], ["P", "1b", 0.0865, 0.5, 0.5962], ["P", "1b", 0.4094, 0.5, 0.0944], ["O", "1a", 0.2352, 0, 0.4129], ["O", "1a", 0.2693, 0, 0.8983], ["O", "1a", 0.7076, 0, 0.045], ["O", "1a", 0.7924, 0, 0.5579], ["O", "1b", 0.2155, 0.5, 0.4591], ["O", "1b", 0.2867, 0.5, 0.9562], ["O", "1b", 0.7325, 0.5, 0.0976], ["O", "1b", 0.7636, 0.5, 0.5968], ["O", "2c", 0.2167, 0.295, 0.6663], ["O", "2c", 0.2764, 0.2969, 0.1641], ["O", "2c", 0.7331, 0.2012, 0.8364], ["O", "2c", 0.7771, 0.2017, 0.3484]], "relaxed_in": "r²SCAN+U (U = 2.4 eV on Ni and 1.7 eV on Mn)", "starting_structure": "a calculated one from the Materials Project"}, "ground_state": {"method": "r²SCAN+U", "program": "dft", "energy_above_hull_meV_per_atom": 3, "magnetic_order": "ferrimagnetic"}, "notes_on_the_results": {"notes": ["Every transition is moved up by 1.21 eV, which makes the least direct gap 4.19 eV, as in HSE06. That is also its band gap, to within 0.02 eV.", "The transition across r²SCAN+U's least direct gap, at the zone-boundary point k = (0, 0.5, 0), is weak: its Kane energy 2|p|²/m is 0.02 eV, as a mean over polarisations. No transition at that point up to 3.0 eV higher has a mean Kane energy of 1 eV.", "Some polarisation reaches 1 per μm at 4.21 eV, and at 4.64 eV all of them do, a spread of 0.43 eV. The first polarisation lies nearly perpendicular to the bc plane and the last at 45° from a, 36° apart. In between, the strongest absorption falls back to 1.2 per μm, at 4.32 eV.", "Up to 11 eV, the mean ε₂, smoothed by 0.1 eV, has a peak of 0.28 at 4.7 eV."]}, "run_times": {"this_property": ["HSE06 single point with band energies (28 atoms, 30 k-points, bands at 7 k-points, spin-polarised): 60 s on 16 vCPUs (AMD EPYC).", "r²SCAN+U single point with independent-particle optics (28 atoms, 120 k-points, 30-point k-mesh for the optics, 188 bands, k·p interpolation between the k-points, spin-polarised): 92 s on 16 vCPUs (AMD EPYC).", "r²SCAN+U single point with independent-particle optics (28 atoms, 120 k-points, 1 k-point for the optics, 61 empty bands, spin-polarised): 2.0 min on 16 vCPUs (AMD EPYC).", "Together these used 72 vCPU-minutes."]}}